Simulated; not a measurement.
{"formula": "BaPbF6", "space_group": "R-3m", "property": "elastic stiffness", "method": {"name": "r²SCAN, from the stresses under strains of about 1% with the atoms relaxed, at 0 K", "program": "dft", "known_error": "In our tests of r²SCAN on semiconductors and insulators without moments, the bulk modulus was typically 6% from the measured one (167 crystals), and the shear modulus 4%, mostly too high (57)."}, "notes": ["The constants are the independent ones, in Voigt's notation, with x along a and y in the plane of a and b.", "The first three moduli are a polycrystal's, as Hill's means of Reuss's and Voigt's bounds, and they give the sound speeds and the Debye temperature. The hydrostatic bulk modulus is a single crystal's, in the limit of zero pressure. The minimum conductivity is Cahill's estimate of what vibrations alone would carry in the same solid fully disordered, at high temperature, and isn't the crystal's.", "An elastically stable crystal can still have unstable vibrations.", "The values leave out spin–orbit coupling.", "The remaining notes are on the crystal's structure and ground state.", "A real form can lie above another if it is made at high pressure or temperature. DFT can also misrank two forms, as r²SCAN puts rutile above anatase, and hcp Co above bcc.", "The gap of a halide in r²SCAN is typically 25 to 35% too narrow, by our tests."], "caution": "The crystal's structure or ground state is in some doubt; see the notes after the results.", "values": {"bulk_modulus_GPa": 54.5, "shear_modulus_GPa": 21.7, "young_modulus_GPa": 57.6, "poisson_ratio": 0.32, "elastically_stable": true, "elastic_constants_GPa": {"C11": 88.4, "C12": 42.4, "C13": 28.5, "C33": 115, "C44": 16.2, "C14": -5.9}, "density_g_per_cm3": 6.0, "hydrostatic_bulk_modulus_GPa": 54.4, "bulk_modulus_bounds_GPa": [54.4, 54.6], "shear_modulus_bounds_GPa": [19.6, 23.9], "universal_anisotropy_index": 1.1, "bulk_over_shear_modulus": 2.5, "young_moduli_along_x_y_z_GPa": [61.5, 61.5, 103], "linear_compressibilities_along_x_y_z_per_TPa": [6.45, 6.45, 5.48], "longitudinal_sound_speed_km_per_s": 3.73, "transverse_sound_speed_km_per_s": 1.9, "mean_sound_speed_km_per_s": 2.13, "debye_temperature_K": 253, "minimum_lattice_thermal_conductivity_W_per_m_K": 0.66}, "structure": {"cell": {"a": 7.607, "c": 7.592}, "sites": [["Ba", "3a", 0, 0, 0], ["Pb", "3b", 0, 0, 0.5], ["F", "18h", 0.1213, 0.8787, 0.674]], "relaxed_in": "r²SCAN", "starting_structure": "a calculated one from the Materials Project"}, "ground_state": {"method": "r²SCAN", "program": "dft", "energy_above_hull_meV_per_atom": 12, "magnetic_order": "none"}, "notes_on_the_results": {"notes": ["The remaining notes are on the crystal's structure and ground state.", "The crystal lies 12 meV per atom above another structure of this formula, one built by analogy with a form of BaSnF₆, in space group R-3."]}, "run_times": {"this_property": ["r²SCAN relaxation in a fixed cell for the elastic constants, 4 runs (8 atoms, 175 k-points, 3 steps): 10 to 22 s each on 4 vCPUs (Intel Xeon), summing to 57 s."]}}